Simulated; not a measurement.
{"formula": "HfZrCoAs", "space_group": "P2_1/m", "property": "magnetic ground state among collinear orders", "method": {"name": "r²SCAN", "program": "dft", "known_error": "On metals of V to Ni other than oxides and halides in our tests, it told rightly whether a magnet has a net moment or is an antiferromagnet in 82 of 96, made strong magnets' net moments 14% too large on average, and gave moments to 13 of 22 that have no magnetic order. Its competing phases and elements may have used any of our builds. Put on one zero, their energies agreed within 0.13 meV per atom in nine of ten, but about one magnetic run in fifty ended in another state."}, "notes": ["The moments are spins alone, and a site's is that within a sphere whose radius is about 0.4 of its atom's shortest bond.", "The values with spin–orbit coupling rest on a further run, with no atom moved and the spins started along c. All the others leave it out.", "r²SCAN puts the magnetic metals Cr, Fe and Co too low in energy beside many of their compounds, so one that has been made can seem unstable, most of all where that element is among its competing phases.", "Plain r²SCAN's moments in the antiferromagnetic metals that we tested were about right where the measured ones are large, but 1 to 2 μB too high where those are about 2 μB or less. Plain r²SCAN also gives moments, small or large, to many metals that have no magnetic order."], "caution": "Some of these results are doubtful; see the notes after them.", "structure": {"cell": {"a": 5.302, "b": 3.679, "c": 7.569, "beta": 109.47}, "sites": [["Hf", "2e", 0.2375, 0.25, 0.4416], ["Zr", "2e", 0.6949, 0.25, 0.9138], ["Co", "2e", 0.6277, 0.25, 0.2931], ["As", "2e", 0.1297, 0.25, 0.7884]], "relaxed_in": "r²SCAN", "starting_structure": "a calculated one, made by putting other elements into a structure from the Materials Project or the Crystallography Open Database and relaxing it with the learned potential PET-OMat"}, "values": {"magnetic_order": "antiferromagnetic", "kind_of_order_is_decided_in_this_method": true, "net_moment_μB_per_formula_unit": 0.0, "site_moments_μB": {"Hf": [0.04, -0.04], "Co": [0.89, -0.89]}, "with_spin_orbit": {"sizes_of_spin_moments_μB": {"Co": 0.89}}, "without_it_on_the_same_k_points": {"sizes_of_spin_moments_μB": {"Co": 0.9}}, "list_of_orders": [{"order": "the ground state's order (spins opposed in all of the Co–Co pairs at 3.67 Å and all at 5.30 Å)", "energy_meV_per_magnetic_atom": -13.1}, {"order": "spins opposed in all of the Co–Co pairs at 3.67 Å and half at 5.30 Å (0.7 μB on Co)", "energy_meV_per_magnetic_atom": -5.9}, {"order": "spins opposed in all of the Co–Co pairs at 3.67 Å and none at 5.30 Å (0.5 μB on Co)", "energy_meV_per_magnetic_atom": -1.6}, {"order": "no moments", "energy_meV_per_magnetic_atom": 0}]}, "ground_state": {"method": "r²SCAN", "program": "dft", "energy_above_hull_meV_per_atom": 71}, "notes_on_the_results": {"notes": ["By their coarse meshes of k-points, the list's energies can be several meV off.", "Spins are opposed in all of the Co–Co pairs at 3.68 Å and in half at 4.23 Å. The spins form alternating (112) layers, 2.1 Å apart.", "This is the lowest state found from 13 collinear starts. The list's distances and energies, per Co, are from rougher runs with fewer k-points, on the structure relaxed from parallel spins. With the two compared states relaxed and with the full k-points, this state lies 16.1 meV per Co below the state without moments."]}}